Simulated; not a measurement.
{"formula": "SrCuScTeS2", "space_group": "Cmcm", "property": "elastic stiffness", "method": {"name": "r²SCAN, from the stresses under strains of about 1% with the atoms relaxed, at 0 K", "program": "dft", "known_error": "In our tests of r²SCAN on semiconductors and insulators without moments, the bulk modulus was typically 6% from the measured one (167 crystals), and the shear modulus 4%, mostly too high (57)."}, "notes": ["The constants are the independent ones, in Voigt's notation, with x along a and y in the plane of a and b.", "The values leave out spin–orbit coupling.", "The remaining notes are on the crystal's structure and ground state.", "r²SCAN puts Cu's and Ag's filled d levels too high, so such a compound's gap is typically 0.6 to 1.1 eV too narrow, and can close."], "structure": {"cell": {"a": 3.921, "b": 13.939, "c": 10.528}, "sites": [["Sr", "4c", 0, 0.2112, 0.25], ["Cu", "4c", 0, 0.5208, 0.25], ["Sc", "4a", 0, 0, 0], ["Te", "4c", 0, 0.9012, 0.25], ["S", "8f", 0, 0.3853, 0.5715]], "relaxed_in": "r²SCAN", "starting_structure": "a calculated one from the Open Quantum Materials Database"}, "values": {"bulk_modulus_GPa": null, "shear_modulus_GPa": null, "young_modulus_GPa": null, "poisson_ratio": null, "elastically_stable": false, "elastic_constants_GPa": {"C11": 136, "C12": 32.7, "C13": 14.6, "C22": 72.2, "C23": 18.0, "C33": 91.1, "C44": -14.0, "C55": 30.3, "C66": 37.4}, "density_g_per_cm3": 4.48}, "ground_state": {"method": "r²SCAN", "program": "dft", "energy_above_hull_meV_per_atom": 94, "magnetic_order": "none"}, "notes_on_the_results": {"notes": ["The crystal is mechanically unstable, and has no moduli: the strain ε₄ lowers its energy."]}, "run_times": {"this_property": ["r²SCAN relaxation in a fixed cell for the elastic constants, 7 runs (12 atoms, 180 k-points): from 14 s (2 steps) to 34 s (5 steps) on 16 vCPUs (AMD EPYC), summing to 3.2 min.", "r²SCAN single point for the elastic constants (12 atoms, 180 k-points): 23 s on 4 vCPUs (AMD EPYC).", "Together these used 53 vCPU-minutes."]}}